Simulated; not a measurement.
{"property": "capture of carriers at a defect's level", "host": "α-Al₂O₃", "formula": "Al2O3", "space_group": "R-3c", "defect": "Ge on a site of Al next to Zn on a site of Al", "symbol": "Ge_Al–Zn_Al", "level": "(-1/-2)", "series": ["Capture at the levels of Ge_Al–Zn_Al in α-Al₂O₃", "Capture at the (-1/-2) level of Ge_Al in α-Al₂O₃, alone and with a neighbouring defect", "Capture at the (-1/-2) level of Zn_Al in α-Al₂O₃, alone and with a neighbouring defect"], "method": "Every value is calculated by DFT, and not measured, in our plane-wave PAW DFT code. Each is under its method's name: the screened hybrid HSE06; DD-r²SCAN, which is r²SCAN with a share of 1/ε∞ = 0.322 of unscreened exact exchange; the middle-range hybrid HISS; or plain r²SCAN, whose gap is too narrow. The cell has 190 sites, on r²SCAN's lattice, with one mean-value k-point and smooth cutoffs centred on 510 eV (HSE06 and HISS) and 540 eV (DD-r²SCAN and r²SCAN). Each charge's start came from a search of many sites, shapes and spins in r²SCAN and HSE06, on an earlier build. HSE06 relaxed those starts. To find two states that a downhill path joins, one charge's structure is then given the other charge and relaxed. Each method relaxed both states at those spins, and followed each along the line through the minima, with closed shells kept unpolarised. Lower electronic states were searched for at both minima's structures, and not at the other points. The points take a looser SCF tolerance than the default, which moved a test's energy by under 0.2 meV. Where the carrier leaves its orbital on the defect, the difference of the two curves is extended as a straight line. Levels have Kumagai and Oba's correction (Phys. Rev. B 89, 195205), and count from that method's own band edges. The ions beyond the cell are added, as a second vibration that a point charge displaces, to the relaxation energies, Huang–Rhys factors, light, barriers and cross-sections. Cross-sections follow Alkauskas, Yan and Van de Walle (Phys. Rev. B 90, 075202), on each method's anharmonic curves. All take HSE06's electron–phonon coupling with the bands within 26 meV of the edge, uncorrected for the cell's charge, and a point charge's Sommerfeld factor at HSE06's harmonic mean mass. That analysis is by our own code. There is no spin–orbit coupling, dispersion term, vibrational entropy or narrowing of the gap by vibrations.", "lab_check": {"result": "This kind missed most of the marks that were set before it was compared with measurements. Only its levels passed. The figures are HSE06's, mostly for Si, Ge and GaN, and no gate oxide or silicon nitride was checked.", "levels": "Passed in HSE06 and DD-r²SCAN, and missed in the other two. 55 of 57 were found, and missed by 0.13 eV on average (10% of the gap), and by up to 0.67. DD-r²SCAN's missed by 0.13, HISS's by 0.18 and r²SCAN's by 0.28. Differences within a host missed by 0.14 eV, which is 90% of their mean size, though those over 0.2 eV had the right sign in 93% of pairs. The only three in oxides (Ga₂O₃ and ZnO) were all about 0.4 eV too shallow (34 to 71% of their depth). HSE06's gaps of GaN and AlN are 8% too narrow, and the other hybrids' 5 to 16% too wide. Oxides' gaps may be further off.", "relaxation_energies": "Missed. 20 were too large by 0.17 eV on average (53% of the measured mean), as an offset and not a factor, and the other hybrids' were larger still. In GaN about 0.07 eV of that comes from how the measured ones are defined. Changes within a host were good to 28%, and those over 0.1 eV had the right sign in 96% of pairs. Ten phonon energies were 37% too low, largely as they leave out the ions beyond the cell.", "light": "Missed. All 16 energies were too low, by 0.45 eV on average (17%; DD-r²SCAN's missed by 12% and HISS's by 11%) and by up to 1.3 in ZnO, though changes over 0.2 eV within a host all had the right sign. Ten widths in GaN were within 11% on average, but their order was unreliable.", "cross_sections": "Missed badly. 30 of 44 got a value. The 16 that release under three times their relaxation energy were off by a median factor of 10, and by up to 10⁵. The other 14 were off by a median factor of about 6,000, and by up to 10¹⁰ or more, nearly all too low, as were all 7 at attractive centres.", "barriers": "Missed. The cross-sections' own had a value for only 11, which missed by 0.02 eV on average, or as much as their size. Of the 16 classical barriers on the curves, 8 were under 0.1 eV, and the rest were 0.12 to 2.3 eV. So a high barrier or a small cross-section here doesn't show that the real capture is slow."}, "known_error": "A random sample, of 69 levels of 25 defects, was repeated in HSE06 in a cell about twice as large, at one k-point. In gaps over 2 eV the levels moved by 0.3% of the gap on average, the relaxation energies by 1.5% of their mean and the barriers by 5% of theirs. In narrower gaps those were 1.3%, 7% and 27%, the last mostly in a few cases. Cross-sections typically moved under twofold, but at worst by over 10⁵ (in Ge). By the later, fuller set of those repeats, about one in nine distances between the minima, and one in seven Huang–Rhys factors, moved by 10% or more. Searching 26 crossings in all coordinates changed their barriers by about 20% of their mean, and lowered 5 by over 0.1 eV. In a small cell, VASP's HSE06 repeated 172 sums of the two relaxation energies to 0.3% of their mean in the wider gaps, and to 0.5% in the narrower. In one more it ended in another electronic state, and was 55% higher. A barrier that rests on an extended curve is rough. Searching 61 defects again, with three times the random moves, found a lower state at 7 of their 183 stable charges (4%).", "definitions": "Q is the mass-weighted distance along the straight line from the higher charge's minimum (x = 0) to the lower's (x = 1). A charge's relaxation energy is its energy at the other's structure above its own minimum. Its phonon energy is from the cell's curvature along Q about that minimum, and its Huang–Rhys factor counts the phonons in its relaxation. A barrier on the curves is the least classical energy at which the two states meet, with the carrier at its band's edge. Tunnelling or a crossing off the line can make a real activation energy far lower, and a repulsive centre's field adds to it. Marcus's is (released − λ)²/4λ, for the mean relaxation energy λ, where the two are within twofold. A capture is inverted if it releases more than the final charge's relaxation energy. Light's energies are vertical ones, between the level and that band's edge. They're given where they lie in the gap and both charges keep the carrier on the defect, and don't show that it glows. A width is at half height, for a Gaussian. It takes one vibration along the line for all those in the cell, and so is narrower than they would give wherever soft and stiff ones both take part. A cross-section is for direct capture by many phonons alone, into one final structure, and is the coefficient over √(3kT/m), with the density-of-states mass. It leaves out capture through excited or hydrogen-like states, other vibrations, Auger capture and light, so a real one can be far larger. The carrier is taken to be in its band, though many oxides trap holes by themselves. A host's atom between the sites, with an empty site beside it, has sometimes just swung aside by about 1 Å, with its bonds whole. A small v is a vacancy.", "notes_with_values_in_HSE06_unless_they_name_another_method": ["Some of these results are doubtful; see the notes after them."], "band_gap_eV": {"HSE06": 8.11, "DD-r²SCAN": 10.15, "HISS": 9.45, "r²SCAN": 7.15}, "level_above_valence_band_eV": {"HSE06": 5.66, "DD-r²SCAN": 6.82, "HISS": 6.31, "r²SCAN": 4.92}, "distance_between_the_minima_u½Å": {"HSE06": 2.29, "DD-r²SCAN": 2.37, "HISS": 2.34, "r²SCAN": 2.25}, "longest_move_of_an_atom_Å": {"HSE06": 0.2, "DD-r²SCAN": 0.2, "HISS": 0.21, "r²SCAN": 0.19}, "part_of_each_relaxation_energy_from_ions_beyond_the_cell_eV": 0.39, "states": [{"charge": -1, "net_spin_μB": 1, "structure_in_HSE06": "One Ge lies on a 6-fold site of Al, with 6 O at 1.87 to 2.19 Å. One Zn lies on a 6-fold site of Al, with 6 O at 1.93 to 2.21 Å. Those two atoms are 3.52 Å apart.", "relaxation_energy_eV": {"HSE06": 1.67, "DD-r²SCAN": 1.8, "HISS": 1.82, "r²SCAN": 1.6}, "phonon_energy_meV": {"HSE06": 47, "DD-r²SCAN": 48, "HISS": 48, "r²SCAN": 46}, "Huang_Rhys_factor": {"HSE06": 31.0, "DD-r²SCAN": 33.0, "HISS": 33.0, "r²SCAN": 30.0}}, {"charge": -2, "net_spin_μB": 0, "structure_in_HSE06": "One Ge lies 0.30 Å from a 6-fold site of Al, with 6 O at 1.95 to 2.39 Å. One Zn lies on a 6-fold site of Al, with 6 O at 1.94 to 2.24 Å. Those two atoms are 3.36 Å apart.", "relaxation_energy_eV": {"HSE06": 1.78, "DD-r²SCAN": 1.93, "HISS": 1.96, "r²SCAN": 1.71}, "phonon_energy_meV": {"HSE06": 47, "DD-r²SCAN": 47, "HISS": 48, "r²SCAN": 46}, "Huang_Rhys_factor": {"HSE06": 33.0, "DD-r²SCAN": 36.0, "HISS": 36.0, "r²SCAN": 32.0}}], "electron_capture": {"reaction": "Ge_Al–Zn_Al(-1) + e⁻ → Ge_Al–Zn_Al(-2)", "centre": "repulsive", "energy_released_eV": {"HSE06": 2.46, "DD-r²SCAN": 3.33, "HISS": 3.13, "r²SCAN": 2.23}, "barrier_rests_on_an_extended_curve_in": "DD-r²SCAN", "barrier_on_the_curves_eV": {"HSE06": 0.07, "r²SCAN": 0.04}, "Marcus's_barrier_eV": {"HSE06": 0.08, "DD-r²SCAN": 0.29, "HISS": 0.2, "r²SCAN": 0.05}, "emitted_light_eV": {"HSE06": 0.67, "DD-r²SCAN": 1.4, "HISS": 1.17, "r²SCAN": 0.53}, "its_width_at_0_K_eV": {"DD-r²SCAN": 0.8, "HISS": 0.82}, "absorbed_light_that_frees_the_carrier_eV": {"HSE06": 4.13, "DD-r²SCAN": 5.13, "HISS": 4.95, "r²SCAN": 3.83}, "direct_multiphonon_cross_section_at_300_K_cm²": {"HSE06": 9.7e-17, "DD-r²SCAN": 1.6e-18, "HISS": 8.7e-18, "r²SCAN": 1.6e-16}, "its_range_among_the_hybrids_in_decades": 1.8, "in_HSE06": {"coupling_eV_per_u½Å": 0.089, "coupling_taken_at": "Ge_Al–Zn_Al(-2)", "Sommerfeld_factor_at_300_K": 0.011, "coefficient_at_300_K_cm³_per_s": 1.8e-09, "cross_section_cm²": {"150 K": 2e-17, "450 K": 2.2e-16}, "its_activation_energy_near_300_K_eV": 0.05}}, "hole_capture": {"reaction": "Ge_Al–Zn_Al(-2) + h⁺ → Ge_Al–Zn_Al(-1)", "centre": "attractive", "energy_released_eV": {"HSE06": 5.66, "DD-r²SCAN": 6.82, "HISS": 6.31, "r²SCAN": 4.92}, "barrier_on_the_curves_eV": {"HSE06": "over 2.5", "DD-r²SCAN": "over 2.5", "HISS": "over 2.5"}, "Marcus's_barrier_eV": {"HSE06": 2.24, "DD-r²SCAN": "over 2.5", "HISS": "over 2.5", "r²SCAN": 1.61}, "emitted_light_eV": {"HSE06": 3.99, "DD-r²SCAN": 5.02, "HISS": 4.49, "r²SCAN": 3.32}, "its_width_at_0_K_eV": {"HSE06": 0.72, "DD-r²SCAN": 0.74, "HISS": 0.75, "r²SCAN": 0.71}, "absorbed_light_that_frees_the_carrier_eV": {"HSE06": 7.44, "DD-r²SCAN": 8.75, "HISS": 8.27, "r²SCAN": 6.62}, "doubts_on_the_cross_section": "In HSE06 the capture releases over three times its relaxation energy, where one vibration gives far too little, and other routes usually take over. An attractive centre often captures much faster through its hydrogen-like states.", "direct_multiphonon_cross_section_at_300_K_cm²": {"HSE06": "under 1e-24", "DD-r²SCAN": "under 1e-24", "HISS": "under 1e-24", "r²SCAN": "under 1e-24"}, "in_HSE06": {"coupling_eV_per_u½Å": 0.055, "coupling_taken_at": "Ge_Al–Zn_Al(-1)", "Sommerfeld_factor_at_300_K": 31.0}}, "agreement_between_methods": {"the_level_lies": {"in the gap's upper half": "HSE06, DD-r²SCAN, HISS and r²SCAN"}, "the_lower_barrier_on_the_curves_is": {"the electron's": "HSE06, DD-r²SCAN, HISS and r²SCAN"}, "the_electron's_capture_is": {"inverted": "HSE06, DD-r²SCAN, HISS and r²SCAN"}, "the_hole's_capture_is": {"inverted": "HSE06, DD-r²SCAN, HISS and r²SCAN"}, "range_of_λ_among_the_hybrids_as_percent_of_its_mean": 9}, "atoms_in_HSE06": {"orbital_that_takes_the_carrier": "By Löwdin's projections at x = 0.5 and one k-point, which can make like atoms differ, it has 44% on Ge1 (mostly s), 12% on O6 (mostly p), 11% on O1 (mostly p) and 11% on O5 (mostly p), and 1% on the half of the atoms that is furthest from the defect.", "bonds_and_near_distances_that_change_most_Å_from_-1_to_-2": ["O9–Ge1 2.193 → 2.386", "O7–Ge1 2.101 → 2.271", "O8–Ge1 2.103 → 2.268", "O6–Ge1 2.013 → 2.155", "O5–Ge1 1.990 → 2.111", "O1–Ge1 1.866 → 1.951"], "columns": "atom | place at x = 0, in Å from the defect's middle | move to x = 1, in Å | moments at x = 0 and 1, in μB | Bader charges likewise", "nearest_atoms": ["Ge1 | -0.01 -1.36 -1.12 | -0.01 0.04 0.18 | 0.36 0.00 | 1.94 1.41", "Zn1 | 0.01 1.36 1.12 | -0.01 0.00 -0.03 | 0.00 0.00 | 1.38 1.38", "O1 | -0.84 0.17 -0.45 | -0.10 0.16 -0.01 | 0.11 0.00 | -1.53 -1.58", "O2 | 0.81 2.97 1.81 | 0.00 -0.01 -0.01 | 0.00 0.00 | -1.64 -1.64", "O3 | -1.79 1.22 1.83 | -0.01 0.01 0.01 | 0.00 0.00 | -1.64 -1.65", "O4 | 1.03 -0.15 1.80 | 0.01 -0.01 -0.02 | 0.00 0.00 | -1.64 -1.65", "O5 | -1.00 -2.90 -0.36 | -0.10 -0.13 0.01 | 0.12 0.00 | -1.61 -1.67", "O6 | 1.85 -1.52 -0.36 | 0.20 -0.01 0.01 | 0.13 0.00 | -1.61 -1.68", "O7 | 0.73 -0.08 -2.62 | 0.01 0.04 -0.04 | 0.06 0.00 | -1.64 -1.67", "O8 | -1.49 -1.44 -2.61 | -0.03 0.00 -0.03 | 0.05 0.00 | -1.64 -1.67", "O9 | 0.81 -2.71 -2.65 | 0.02 -0.02 -0.03 | 0.07 0.00 | -1.65 -1.69", "O10 | 1.53 1.32 -0.47 | 0.01 -0.01 0.00 | 0.00 0.00 | -1.68 -1.68", "O11 | -0.72 2.70 -0.48 | 0.01 0.06 -0.03 | 0.00 0.00 | -1.68 -1.68"]}, "curves_in_HSE06": {"columns": "x | Q in u½Å | the cell's energy in eV above its own minimum, of Ge_Al–Zn_Al(-1) | of Ge_Al–Zn_Al(-2). Brackets mark a point that the curve leaves out, as one charge's electrons are changing their state there or before it, and a dash one that wasn't obtained.", "points": ["-1.42 | -3.25 | 2.415 | –", "-1.01 | -2.31 | 1.375 | (4.471)", "-0.66 | -1.51 | 0.600 | (3.455)", "-0.32 | -0.74 | 0.144 | 2.365", "0.00 | 0.00 | 0.000 | 1.387", "0.25 | 0.57 | 0.084 | 0.784", "0.50 | 1.14 | 0.332 | 0.347", "0.75 | 1.72 | 0.733 | 0.086", "1.00 | 2.29 | 1.278 | 0.000", "1.32 | 3.02 | 2.157 | 0.136", "1.67 | 3.82 | 3.349 | 0.590", "2.04 | 4.68 | 4.803 | 1.386", "2.45 | 5.60 | 6.557 | 2.581"]}, "host_crystal": {"primitive_cell_Å": ["-4.7596 0.0000 0.0000", "2.3798 -4.1219 0.0000", "-2.3798 1.3740 4.3321"], "supercell_matrix": [[-2, -3, -1], [0, 2, -1], [3, 0, -1]], "nearest_image_Å": 12.7, "means_over_directions_in_r²SCAN": {"optical_permittivity": 3.1, "static_permittivity": 10.1, "mean_longitudinal_optical_phonon_meV": 108}, "masses_of_one_band_and_valley_in_HSE06": {"electron": {"density_of_states": 0.38, "harmonic_mean": 0.38}, "hole": {"density_of_states": 2.1, "harmonic_mean": 0.9}}}, "notes_on_the_results": {"notes_with_values_in_HSE06_unless_they_name_another_method": ["This Ge_Al–Zn_Al(-1) lies 0.05 eV above the lowest that was found at that charge. The level between the two charges' lowest states is at 5.70 eV from the valence band's edge.", "Ge_Al–Zn_Al(-1) is never the lowest charge (a negative U), by at least 0.42 eV: 0 and -2 are equal at 6.12 eV from the valence band's edge.", "In the search for starts this pair at -2 lay above its separated parts at every Fermi level, so there it isn't bound, and would last only while they can't move."]}, "run_times": ["HSE06 relaxation and search for lower electronic states in our DFT code, 3 runs (190 atoms): 21 to 24 s each on one H100.", "HSE06 in our DFT code: both charges' relaxations, the points of both curves, and the searches for lower electronic states (190 atoms): 157 s on one H100.", "HSE06 relaxation of the perfect supercell, and band edges in the primitive cell, in our DFT code (190 atoms): 22 s on one H200.", "HSE06 electron–phonon couplings with the band edges in our DFT code (190 atoms): 107 s on one H100.", "DD-r²SCAN in our DFT code: both charges' relaxations, the points of both curves, and the searches for lower electronic states (190 atoms): 192 s on one H100.", "DD-r²SCAN relaxation of the perfect supercell, and band edges in the primitive cell, in our DFT code (190 atoms): 14 s on one H200.", "HISS in our DFT code: both charges' relaxations, the points of both curves, and the searches for lower electronic states (190 atoms): 192 s on one H100.", "HISS relaxation of the perfect supercell, and band edges in the primitive cell, in our DFT code (190 atoms): 28 s on one H200.", "r²SCAN in our DFT code: both charges' relaxations, the points of both curves, and the searches for lower electronic states (190 atoms): 761 s on 32 vCPUs (AMD EPYC 9755).", "r²SCAN relaxation of the perfect supercell, and band edges in the primitive cell, in our DFT code (190 atoms): 12 s on 32 vCPUs (AMD EPYC)."]}